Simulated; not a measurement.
{"formula": "NbN", "space_group": "Fm-3m", "property": "dilute substitutional solute", "of": {"solute": "C", "on_the_site_of": "N"}, "method": {"name": "r²SCAN supercell, relaxed in a fixed cell and corrected for its strain", "program": "dft", "known_error": "In pure non-magnetic metals, plain r²SCAN missed 22 measured heats of solution by 0.13 eV on average and up to 0.5, 32 changes of volume by 0.6 Å³ and up to 3.8, with transition metals' the worst, and 18 bindings with a vacancy by 0.07 eV and up to 0.2, and all three heats at saturation were 0.3 to 0.7 eV too high; no compound was checked."}, "notes": ["One atom of C took the place of one of N in a supercell of 54 atoms that repeats every 9.4 Å, and the atoms were relaxed in the fixed cell.", "No site between the atoms was calculated. Each relaxation kept its starting symmetry, so a lower form with less would have been missed. Zero-point motion and the entropy of vibrations are left out.", "The remaining notes are on the crystal's structure and ground state.", "A real form can lie above another if it is made at high pressure or temperature. DFT can also misrank two forms, as r²SCAN puts rutile above anatase, and hcp Co above bcc."], "caution": "The crystal's structure or ground state is in some doubt; see the notes after the results.", "values": {"replaces": "N", "heat_of_solution_from_its_element_eV": -1.03, "chemical_potential_of_the_replaced_atom_for_that_heat_from_its_element_eV": -1.78, "heat_of_solution_at_saturation_eV": -0.32, "change_of_volume_Å3_per_solute_atom": 1.3, "strongest_binding_with_a_neighbouring_vacancy_that_is_not_rare_at_that_chemical_potential_eV": null}, "structure": {"cell": {"a": 4.411}, "sites": [["Nb", "4a", 0, 0, 0], ["N", "4b", 0.5, 0.5, 0.5]], "relaxed_in": "r²SCAN", "starting_structure": "a measured one from the Crystallography Open Database"}, "ground_state": {"method": "r²SCAN", "program": "dft", "energy_above_hull_meV_per_atom": 231, "magnetic_order": "none"}, "notes_on_the_results": {"notes": ["With a vacancy of N at 3.12 Å, a check fails. The crystal itself has a lower form, into which the defect lets it relax. With the atom put back, the supercell of 54 atoms relaxes to 26 meV per atom under the crystal, or 1.39 eV in all. There Nb has moved furthest, by 0.23 Å, and to within 0.1 Å the space group is Imm2. The electrons or holes that it frees crowd the bands of so small a supercell, which can make its energy far too high. So any figure below for the binding energy is only as calculated, and doesn't count as a value.", "Its heat of solution on N is −1.03 eV, counted from graphite (space group P6_3/mmc), so dissolving it gives off heat. That is for the growth of the host that favours the solute most, with a chemical potential, counted from the element at 0 K, of −1.78 eV for N, in equilibrium with solid Nb₂N from the Materials Project. At saturation the heat on N is −0.32 eV, with chemical potentials, counted from the elements at 0 K, of −0.71 eV for C and −1.78 eV for N, in equilibrium with solid Nb₅N₆ from the Materials Project and solid Nb₆C₅ from the Materials Project. With little or no cost even then, it may dissolve far beyond the dilute limit, or form a compound that isn't listed. The other elements' sites weren't calculated, and may be cheaper. The host lies 128 meV per atom above its competing phases, which set the chemical potentials. Its own atoms' are on average that much higher, and one element's may be several times that, which would shift the heats.", "Relaxing moves the nearest atoms: 6 Nb by 0.05 Å inwards on average. By the cell's stress and the host's bulk modulus, each atom of C would swell the crystal by 1.3 Å³, or 12% of a mean atom's volume. No moment was put on the solute.", "Its binding energy with a vacancy of N at 3.12 Å is −1.04 eV, so they repel. There the C, which is on N, moves 0.08 Å towards the empty site. With other neighbours it is −1.21 eV for Nb at 2.21 Å. Each is counted from the solute and the vacancy in cells of their own, with every cell corrected for its strain. A lone vacancy takes −1.14 eV on N and −0.74 eV on Nb, in the growth for which the heat of solution is given. A kind that takes over 0.3 eV more than the cheapest is rare, and its binding doesn't count.", "With a vacancy of Nb at 2.21 Å, a check fails. The crystal itself has a lower form, into which the defect lets it relax. With the atom put back, the supercell of 54 atoms relaxes to 21 meV per atom under the crystal, or 1.16 eV in all. There N has moved furthest, by 0.24 Å, and to within 0.1 Å the space group is I4mm. That bears on no value, but does on any figure above for that site or pair.", "The remaining notes are on the crystal's structure and ground state.", "The crystal lies 231 meV per atom above another structure of this formula, one built by analogy with a form of TaN, in space group P-62m.", "Another structure of this formula, one from the Materials Project in space group P-6m2, lies 225 meV per atom below the crystal."]}, "run_times": {"this_property": ["Choice of a supercell: 3 s on 16 vCPUs (AMD EPYC).", "r²SCAN single point, 5 runs: from 5 s (2 atoms, 18×18×18 k-mesh) to 57 s (53 atoms, 6×6×6 k-mesh) on 4 vCPUs, summing to 1.8 min.", "r²SCAN single point, 10 runs: from 14 s (54 atoms, 3×3×3 k-mesh, spin-polarised) to 97 s (54 atoms, 6×6×6 k-mesh) on 16 vCPUs (AMD EPYC), summing to 6.7 min.", "r²SCAN relaxation in a fixed cell, 8 runs (3×3×3 k-mesh): from 11 s (54 atoms, 4 steps) to 60 s (53 atoms, 11 steps) on 16 vCPUs, summing to 4.2 min.", "r²SCAN relaxation in a fixed cell (53 atoms, 3×3×3 k-mesh, 8 steps): 3 s on one H100 GPU.", "r²SCAN relaxation in a fixed cell (54 atoms, 3×3×3 k-mesh, 4 steps): 23 s on 4 vCPUs (AMD EPYC 9R45).", "Together these used 3.1 vCPU-hours and 3 s of an H100.", "Its runs, timed or not, include those on the perfect crystal, but not any shared ones behind its elements' energies and its competing phases."]}}